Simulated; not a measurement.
{"formula": "Mo2Rh5Pt2", "space_group": "C2/m", "property": "plasma frequency and Fermi velocity", "method": {"name": "r²SCAN", "program": "The DFT code and BoltzTraP2 26.3.1", "known_error": "In our tests on 28 metals, its plasma frequencies missed the measured ones by 13% in the median and were mostly too high, most of all in the magnets Fe and FeSn, at 1.7 and 2.6 times the measured."}, "notes": ["BoltzTraP2 interpolated the bands from 3989 irreducible k-points. The sums over the Fermi surface are at 300 K, without spin–orbit coupling. The plasma frequency is Drude's, unscreened. All electrons are taken to have one mean free path λ, which isn't calculated. Correlations that make electrons heavier are left out."], "values": {"plasma_frequency_eV": 3.79, "rms_fermi_velocity_1e5_m_per_s": 3.03, "resistivity_times_mean_free_path_1e-16_ohm_m2": 11.3, "lowest_plasma_frequency_eV": 3.28, "highest_plasma_frequency_eV": 4.2, "resistivity_times_mean_free_path_along_best_axis_1e-16_ohm_m2": 9.15, "resistivity_times_mean_free_path_along_worst_axis_1e-16_ohm_m2": 15.6}, "structure": {"cell": {"a": 8.635, "b": 3.84, "c": 8.248, "beta": 107.92}, "sites": [["Mo", "4i", 0.3455, 0, 0.1237], ["Rh", "2a", 0, 0, 0], ["Rh", "4i", 0.0045, 0, 0.6729], ["Rh", "4i", 0.3314, 0, 0.796], ["Pt", "4i", 0.3285, 0, 0.4392]], "relaxed_in": "r²SCAN", "starting_structure": "a calculated one from the Alexandria database"}, "ground_state": {"method": "r²SCAN", "program": "dft", "energy_above_hull_meV_per_atom": 69, "magnetic_order": "none"}, "notes_on_the_results": {"notes": ["The plasma frequency is 4.20 eV along b, 3.85 at 3° from the normal to the bc plane and 3.28 at 3° from c, with a root mean square of 3.79. On their own k-mesh, these sums have 0.87 states per eV and atom at the Fermi level.", "The resistivity times λ is 9.15 × 10⁻¹⁶ Ω m² along b, 10.9 at 5° from the normal to the bc plane and 15.6 at 5° from c, with a harmonic mean of 11.3."]}, "run_times": {"this_property": ["r²SCAN single point with band energies, 11 runs (9 atoms, 320 k-points): from 14 s (bands at 447 k-points) to 29 s (bands at 997 k-points) on 16 vCPUs, summing to 3.4 min.", "BoltzTraP2, band interpolation and Boltzmann transport, 3 runs (9 atoms, 8 bands): from 4 s (164 irreducible k-points) to 8 s (1,214 irreducible k-points) on 4 vCPUs (AMD EPYC), summing to 17 s.", "BoltzTraP2, band interpolation and Boltzmann transport (9 atoms, 8 bands, 3,989 irreducible k-points): 36 s on 32 vCPUs (Intel Xeon).", "Together these used 75 vCPU-minutes."]}}